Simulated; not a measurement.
{"formula": "Bi3SbO7", "space_group": "P-1", "property": "point defect", "of": {"defect": "Sb vacancy", "site": ["Sb", "1b", 0, 0, 0.5]}, "method": {"name": "HSE06 supercell at one k-point, with the atoms held where r²SCAN left them after a search in PBEsol, and corrected for its size", "program": "VASP 6.6.1, with our DFT code for the band gap and the permittivities, and pydefect 0.10.1 for the correction"}, "notes": ["Each charge's spin was chosen at a k-point that splits degenerate levels, and in PBEsol unless another came close there, so a higher one may be the true one. Only the nearest neighbours are listed, so longer bonds may be left out.", "In such a compound of Bi, HSE06's gap may be too wide as well as too narrow, and the levels' depths err with it.", "The remaining notes are on the crystal's structure and ground state.", "With spin–orbit coupling a gap in r²SCAN is usually too narrow, so it needn't be nearer the real one than the gap without."], "caution": "Some of these results are doubtful; see the notes after them.", "values": {"host_band_gap_eV": 3.53, "stable_charges": null, "transition_levels": [{"charges": "+2/-1", "above_valence_band_eV": null, "below_conduction_band_eV": null}, {"charges": "-1/-5", "above_valence_band_eV": null, "below_conduction_band_eV": null}]}, "structure": {"cell": {"a": 6.643, "b": 7.032, "c": 7.62, "alpha": 73.5, "beta": 89.24, "gamma": 75.84}, "sites": [["Bi", "2i", 0.2611, 0.543, 0.3678], ["Bi", "2i", 0.2647, 0.4962, 0.8777], ["Bi", "2i", 0.4883, 0.009, 0.2557], ["Sb", "1a", 0, 0, 0], ["Sb", "1b", 0, 0, 0.5], ["O", "2i", 0.0942, 0.9279, 0.2687], ["O", "2i", 0.1118, 0.7026, 0.6189], ["O", "2i", 0.1141, 0.7017, 0.0355], ["O", "2i", 0.2738, 0.0576, 0.524], ["O", "2i", 0.2741, 0.0499, 0.9424], ["O", "2i", 0.4703, 0.3775, 0.1839], ["O", "2i", 0.4722, 0.3381, 0.6371]], "relaxed_in": "r²SCAN", "starting_structure": "a measured one from the Crystallography Open Database"}, "ground_state": {"method": "r²SCAN", "program": "our DFT code", "energy_above_hull_meV_per_atom": 0, "magnetic_order": "none"}, "notes_on_the_results": {"notes": ["Charges from +3 to −5 were calculated, in a supercell of 66 atoms whose images lie 10.0 Å apart. There, at one mean-value k-point, away from Γ, VASP relaxed 72 defect structures with PBEsol, and then, with r²SCAN, the best at each charge that the defect held. A relaxation stops, often at its first step in the second functional, once it is predicted to gain under 4 meV more in the first or 8 meV in the second, and that gain is counted. One that runs out of steps may have up to 50 meV left. The size correction (after Kumagai and Oba) uses a static permittivity of 18 to 54 by axis. Of two sites it is on the one that is lowest at a charge of −5, by 0.40 eV in PBEsol. Its other charges were started only there, and on another site its levels may differ.", "VASP then ran HSE06 on eight of the defect's structures and on the perfect cell, with the atoms held. Those are the states that were stable in r²SCAN or might become so, and the hybrid hasn't tested any other charge. The valence-band top is the perfect cell's highest level, moved by r²SCAN's step from its k-point to the true top, and the gap of 3.5 eV is HSE06's by our DFT code. These values leave out spin–orbit coupling, which narrows the ground state's gap by 0.25 eV.", "The study in r²SCAN has these doubts. The closed shell at a charge of +1 came out unstable beside a stable open one, from whose structure it wasn't started. So a lower form or spin of it may have been missed, and its energy and levels aren't settled. A separate search, for the crystal's neutral vacancies, which our DFT code relaxed from a learned potential's guesses, found this defect lower, with a formation energy at the valence-band top of 5.67 eV at a charge of 0, though perhaps on another site. So a stable charge or a level may be missing or wrong here. Whether a charge more positive than −4 is stable isn't known, since that turns on an energy that this method can't give. The hybrid ran only on its structures, so a level beside a charge of +1 isn't settled here either.", "As the Fermi level rises through the gap, the defect's charge seems to go from +2 to −1, then −5. (+2/−1) isn't settled, and came out 0.96 eV above the valence-band top and 2.57 eV below the conduction-band bottom. It takes more than one electron at once (negative U), and there the charge +1 lies 0.35 eV higher and 0 lies 0.24 eV higher. (−1/−5) isn't settled: at a charge of −4, the search for a trapped hole found only one that has at most a quarter of its orbital on any one atom, and whose depth this method can't give. Such a carrier can still be a small polaron that one atom shares with its neighbours. By r²SCAN or r²SCAN+rVV10, with the self-interaction taken out, most that we examined had over two thirds of their orbital on seven atoms. Whatever that state's energy, the charges −3 and −5 cross 1.02 eV above the valence-band top and 2.51 eV below the conduction-band bottom. The charge of −1 may not be stable at all, since the state at a charge of −4 may lie lower.", "Counting from the valence-band top, the study from r²SCAN's energies, in the same gap, has (+3/+2) at 0.69 eV; (+2/0) at 0.84 eV; (0/−1) at 0.87 eV; (−1/−5) unsettled at 1.13 eV. Not all of that study's levels are settled.", "At a charge of −5, its 6 nearest O (at first 1.98 to 2.02 Å away) move by 0.1 to 0.7 Å outwards. At a charge of −1, with two unpaired electrons and 92% of the atoms' spin on two O, one O atom nearby moves 1.2 Å, and then has 1 O at 1.23 Å, while 2 other O atoms move 0.6 to 0.7 Å away from the site. At a charge of +2, with one unpaired electron and 88% of the atoms' spin on two O, one O atom nearby moves 2.8 Å, into the empty site, and then has 2 O at 1.44 Å, and 5 atoms have between them formed 3 O–O bonds of 1.35 to 1.45 Å.", "At a charge of −2, HSE06 leaves a force of 1.6 eV/Å, net of any in the perfect cell, on an atom of a localised state that misses being stable by 0.16 eV, so that state might gain up to some tenths of an eV by relaxing.", "At a charge of +3 and +1 at least one starting structure didn't settle, or rearranged the whole cell, and is left out. At a charge of −3 or above, the vacancy's holes can bond the anions around it in many ways. So further starting structures brought those anions together, or moved one towards the empty site. The most promising new structures, if any, were also relaxed in r²SCAN, and count where it finds them clearly lower. A still lower one isn't ruled out. At a charge of −5 the correction for the cell's size is 2.7 eV. It takes the charge as a point, and hasn't been tested here at so high a charge, so what rests on that state is less sure than usual.", "These further numbers aren't settled. By HSE06's own states, at +3, +2, +1, 0, −1, −2, −3 and −5, (−1/−5) lies 1.21 eV above the valence-band top.", "The remaining notes are on the crystal's structure and ground state.", "Without spin–orbit coupling, a wide gap in r²SCAN of an oxide of Bi is typically within about 10% of the measured edge of absorption."], "on_the_method": {"known_error": "This sort of defect wasn't checked systematically, but donors' levels deeper than 0.1 eV were 0.3 eV from measured ones on average, and anion vacancies' 0.5 eV."}}, "run_times": {"this_property": ["Our DFT code, r²SCAN single point (22 atoms, 36 k-points): 13 s on 4 vCPUs (Intel Xeon 6975P-C).", "Our DFT code, HSE06 single point with band energies (22 atoms, 36 k-points, bands at 3 k-points): 4.4 min on 16 vCPUs (AMD EPYC).", "Our DFT code, r²SCAN single point with band energies (22 atoms, 60 k-points, bands at 4 k-points): 10 s on 16 vCPUs (AMD EPYC).", "Our DFT code, r²SCAN DFPT Γ-point phonons, permittivity and Born charges with their ground state (22 atoms, 48 k-points, further k-points of its own for the field's response): 2.1 min on 16 vCPUs (AMD EPYC).", "pydefect, finite-size charge corrections, 96 runs: 2 to 6 s each on 4 vCPUs (AMD EPYC), summing to 4.1 min.", "Its runs, timed or not, include those on the perfect crystal, and the semilocal search for the defect's structures."]}}